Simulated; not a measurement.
{"formula": "CsIn2NpI6", "space_group": "R3", "property": "magnetic ordering temperature, exchange couplings and magnons", "method": {"name": "r²SCAN+U (U = 1 eV on Np) fit to collinear orders' energies, with a classical Monte Carlo", "program": "The DFT code and UppASD 6.0.2", "known_error": "Our tests had too few crystals with such spins to give its error."}, "notes": ["These values belong to the calculated collinear order, which may well not be the real one, and another order would have others.", "The couplings are from the energies of collinear orders, with the relaxed crystal held. 10 runs were made, in cells of up to 40 atoms. The k-meshes have 6 to 16 points.", "The remaining notes are on the crystal's structure and ground state.", "The ground state's moments on neptunium are the spins alone, without the orbital moments that spin–orbit coupling brings. The real moments on neptunium, and their order, may be quite different, or they may vanish.", "r²SCAN+U can choose the wrong magnetic order, or give one to a crystal that really has none."], "caution": "Some of these results are doubtful; see the notes after them.", "values": {"curie_temperature_K": null}, "structure": {"cell": {"a": 8.704, "c": 23.359}, "sites": [["Cs", "3a", 0, 0, 0], ["In", "3a", 0, 0, 0.1934], ["In", "3a", 0, 0, 0.7097], ["Np", "3a", 0, 0, 0.5187], ["I", "9b", 0.0415, 0.3615, 0.1113], ["I", "9b", 0.0863, 0.725, 0.2722]], "relaxed_in": "r²SCAN+U (U = 1 eV on Np)", "starting_structure": "a calculated one from the Alexandria database"}, "ground_state": {"method": "r²SCAN+U", "program": "dft", "energy_above_hull_meV_per_atom": 40, "magnetic_order": "ferromagnetic", "kind_of_order_is_decided_in_this_method": false}, "notes_on_the_results": {"notes": ["Because of the f moments of Np, none of the figures below is given as a value.", "They are fitted to E = −Σ J e·e over pairs of unit vectors, so a positive J favours parallel spins. There are 2 couplings, out to 9.3 Å, which take in those of longer bonds. The fit misses the energies by 0.00 meV per spin, where those energies span 0.03 meV per spin. The spins are Np 4.0 μB, by the orders' net moments. Spin–orbit coupling is left out, and the functional describes the f moments of Np badly, so what follows may be far from the truth.", "No coupling reaches 0.01 meV, so its spins are as good as free, and there are no values.", "The remaining notes are on the crystal's structure and ground state.", "The magnetic order is undecided, since the lowest states are too close to rank with confidence. The spins lie 8.7 Å or more apart and hardly couple, so they would be paramagnetic at all but the lowest temperatures."]}, "run_times": {"this_property": ["r²SCAN+U single point, 10 runs (spin-polarised): from 52 s (20 atoms, 16 k-points) to 5.5 min (40 atoms, 6 k-points) on 16 vCPUs, summing to 24 min."]}}